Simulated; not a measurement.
{"material": "amorphous Ge₂₇Te₃₆Se₂₇S₁₀", "nominal_atomic_percent": {"Ge": 27.0, "S": 10.0, "Se": 27.0, "Te": 36.0}, "how_its_cells_were_made": "A learned potential (a NEP) cooled 6 melts of about 100 atoms (starting temperature 1200 K) at 0.7 K/ps, under 0.3 GPa, and another, PET-MAD, annealed them. VASP, in r²SCAN+rVV10 without spin, then relaxed each glass's atoms and volume at 0 K. The melts were cooled under a load, which was chosen to bring six trial glasses near their measured densities. So fast a quench leaves more disorder than a real glass has, and the composition may really crystallise or unmix.", "cell": "Number 3 of 6. One cell's values scatter about the glass's.", "atoms_in_the_cell": {"Ge": 27, "S": 10, "Se": 27, "Te": 36}, "structure": {"method": "A learned potential's quench, last relaxed in r²SCAN+rVV10 by our DFT code.", "cubic_cell_side_angstrom": 14.67, "positions_angstrom": {"Ge": [[1.89, 1.94, 5.65], [1.66, 6.61, 2.01], [5.37, 14.41, 0.55], [8.65, 11.78, 10.92], [0.26, 1.37, 12.22], [2.25, 2.58, 9.47], [14.5, 1.08, 0.88], [6.75, 8.58, 11.6], [2.4, 11.66, 7.37], [8.75, 3.01, 11.44], [8.03, 14.34, 3.11], [0.25, 4.67, 7.26], [4.74, 7.03, 4.12], [4.67, 10.48, 4.38], [5.04, 1.49, 3.59], [11.31, 4.59, 7.36], [8.12, 2.76, 4.72], [9.87, 5.26, 10.82], [13.58, 4.22, 1.73], [14.26, 13.6, 6.87], [10.93, 0.86, 5.73], [0.16, 12.56, 14.25], [9.85, 8.9, 13.52], [7.97, 6.24, 5.61], [7.95, 8.48, 4.53], [5.93, 2.14, 12.38], [9.56, 7.42, 9.21]], "S": [[1.47, 1.6, 14.22], [1.25, 13.33, 8.32], [8.9, 4.82, 4.15], [14.34, 2.37, 2.69], [3.33, 8.68, 4.69], [13.88, 13.85, 12.7], [2.83, 1.47, 3.67], [5.9, 3.18, 4.69], [8.92, 1.71, 2.92], [1.07, 4.0, 5.27]], "Se": [[8.73, 1.64, 6.69], [6.49, 7.86, 2.69], [7.6, 13.76, 0.85], [13.08, 6.26, 7.18], [6.75, 2.54, 10.19], [12.03, 3.11, 5.74], [0.79, 10.29, 11.77], [8.02, 7.38, 13.21], [6.02, 14.14, 4.34], [14.07, 11.73, 5.42], [7.18, 7.94, 9.36], [0.24, 7.3, 3.8], [2.52, 8.54, 0.96], [6.71, 10.95, 12.02], [0.22, 13.58, 1.76], [14.66, 2.85, 8.74], [2.29, 0.75, 10.9], [5.63, 6.12, 6.14], [7.91, 2.68, 13.64], [3.79, 12.8, 1.41], [11.53, 3.84, 9.6], [14.61, 0.6, 5.26], [5.13, 1.98, 1.27], [0.67, 5.16, 0.39], [8.14, 12.24, 8.61], [3.56, 5.37, 2.87], [8.93, 5.34, 7.68]], "Te": [[1.75, 8.16, 9.21], [3.09, 12.44, 4.99], [13.18, 10.38, 9.05], [3.41, 4.74, 10.46], [3.99, 3.77, 12.98], [4.2, 8.07, 11.94], [10.64, 8.61, 6.63], [5.13, 14.32, 12.68], [5.33, 10.77, 1.86], [3.71, 1.84, 7.44], [11.45, 7.19, 14.65], [11.17, 11.38, 7.5], [13.39, 10.38, 2.49], [2.41, 11.52, 13.39], [9.2, 10.6, 0.71], [0.61, 7.89, 12.85], [9.09, 13.94, 12.34], [10.37, 9.01, 3.82], [11.26, 3.49, 0.83], [13.31, 10.4, 14.52], [12.76, 5.97, 3.4], [10.8, 13.01, 0.36], [12.07, 14.31, 8.1], [12.22, 1.14, 14.22], [4.2, 6.9, 14.41], [10.47, 1.1, 10.76], [2.4, 6.1, 7.52], [12.0, 5.5, 12.49], [9.38, 12.4, 4.21], [13.92, 6.88, 10.69], [6.73, 10.26, 5.98], [11.87, 12.97, 2.99], [4.17, 11.09, 9.22], [10.54, 9.91, 11.17], [0.44, 9.8, 7.04], [5.83, 13.29, 8.88]]}}, "density": {"method": "The volume that VASP's r²SCAN+rVV10 gave after the learned potential's quench.", "known_error": "It was about 4% under the measured density in 32 chalcogenide glasses and films.", "g_per_cm3": 4.74}, "thermal_conductivity": {"method": "Calculated by the harmonic theory of Allen and Feldman, in r²SCAN+rVV10 without spin, by our plane-wave PAW DFT code. That relaxed the cell's atoms again at its volume, to 0.003 eV/Å, and found its force constants by perturbation theory, at 300 eV and Γ. They were interpolated to 4×4×4 wavevectors, with the long-ranged forces of the Born charges. A mode's diffusivity sums its couplings to the others by the heat flux, and we gave that sum's delta function a Gaussian's standard deviation of 0.36 meV, which is four spacings of the lower half of the modes. The modes have Bose–Einstein statistics, and the structure is frozen at every temperature. Anharmonicity, the long free paths of sound waves, any electrons' heat and a film's interfaces are left out.", "known_error": "It usually reads low, and it failed its check on changes. For about 35 chalcogenide glasses and films at room temperature, it gave a median of about 0.75 of the measured value, and 0.6 to 1.15 for eight in ten. Most bulk selenides read about 0.7, as did Ge₂Sb₂Te₅, the best-measured film, while one laboratory's films and two Te-rich glasses mostly read high. It followed the changes among bulk Ge–Ga–Se glasses, but among like tellurides it did worse than assuming none. Other temperatures are unchecked, and many such glasses soften or crystallise below 600 K.", "at_300_k_w_per_m_k": 0.145, "along_x_y_and_z_at_300_k_w_per_m_k": [0.158, 0.155, 0.121], "by_temperature_w_per_m_k": {"100 K": 0.133, "150 K": 0.14, "200 K": 0.143, "250 K": 0.144, "300 K": 0.145, "400 K": 0.146, "500 K": 0.146, "600 K": 0.146}}, "dielectric_response": {"method": "Perturbation theory in r²SCAN+rVV10 by our DFT code, on one shifted k-point, with the ions' part from the harmonic modes at Γ. One soft mode can dominate that part in a cell.", "known_error": "These weren't checked against measurements, and defect levels in a quenched cell's gap can inflate them. In 99 chalcogenide cells the electronic constant was a median 6% above that of a method in VASP, and the static one 9%. In this cell, the program warned that the k-points may be too few for this response.", "electronic_dielectric_constant": 10.6, "static_dielectric_constant": 16.6, "mean_born_charges_e": {"Ge": 2.43, "S": -1.86, "Se": -1.61, "Te": -0.1}}, "run_times": ["r²SCAN+rVV10 relaxation, perturbation theory with a field and Allen–Feldman sums in our DFT code (100 atoms): 1,048 s on 16 vCPUs (AMD EPYC)."]}